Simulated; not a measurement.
{"formula": "C9H13N3O5", "space_group": "P2_1", "property": "orbital make-up of the electronic states", "method": {"name": "r²SCAN+rVV10, with Löwdin's projections of the states", "program": "our DFT code", "known_error": "In our tests on 61 crystals, our DFT code and VASP agreed within 0.05 eV on a centre and 1 point on a share nine times in ten, but another choice of orbitals often changes a share by 10 to 60% of itself, and typically moves a centre by 0.1 eV, or by 0.3 for an early metal's d and 0.7 for a metal's p."}, "notes": ["Our DFT code projects the states on free atoms' orbitals, made orthogonal by Löwdin's method, and our own script averages over energy, so counts and shares are approximate.", "A shell's centre is the mean energy of the middle 80% of its filled states, over all its element's atoms, and its marks are the means around their 10% and 90% points. Its count includes its share of the bonds, so a formally empty shell has one too.", "What a shell has below the lowest energy that is counted, as in the 2s bands of N, O and F, is left out, so its count can be short.", "Energies are from the valence-band top, and states are counted down to −12 eV. A shell may have gaps between its marks, so its centre is a mean and needn't be a level. Weight in a distant band can pull a mark far out, and the centre too.", "The shares of the highest filled and the lowest empty state are means over any states that are degenerate with them. Those within 0.3 eV can differ, since a flatter band nearby can outweigh that state.", "The rest of the states lies in shells that aren't named, such as most elements' outer s, or in no orbital, as between the atoms.", "The remaining notes are on the crystal's structure and ground state.", "In a crystal of molecules, the gap in r²SCAN+rVV10 was typically 35 to 45% narrower than by G₀W₀ in our tests."], "structure": {"cell": {"a": 6.385, "b": 8.266, "c": 9.231, "beta": 94.33}, "sites": [["C", "2a", 0.0357, 0, 0.2169], ["C", "2a", 0.0422, 0.9579, 0.3607], ["C", "2a", 0.1128, 0.3946, 0.5409], ["C", "2a", 0.1449, 0.9245, 0.65], ["C", "2a", 0.2309, 0.8631, 0.7975], ["C", "2a", 0.2913, 0.6514, 0.2051], ["C", "2a", 0.329, 0.9439, 0.5546], ["C", "2a", 0.4018, 0.9811, 0.8599], ["C", "2a", 0.4376, 0.5143, 0.2508], ["H", "2a", -0.0005, 0.9505, 0.9052], ["H", "2a", 0.0939, 0.4936, 0.8645], ["H", "2a", 0.0768, 0.0455, 0.6632], ["H", "2a", 0.1237, 0.7036, 0.0221], ["H", "2a", 0.2121, 0.4944, 0.5071], ["H", "2a", 0.215, 0.3042, 0.5961], ["H", "2a", 0.1893, 0.6756, 0.2931], ["H", "2a", 0.2818, 0.1169, 1.0038], ["H", "2a", 0.3004, 0.7431, 0.7846], ["H", "2a", 0.348, 0.4026, 0.2667], ["H", "2a", 0.3845, 0.7593, 0.1877], ["H", "2a", 0.4143, 0.8287, 0.5462], ["H", "2a", 0.4852, 0.9231, 0.9545], ["O", "2a", -0.0085, 0.8189, 0.5835], ["O", "2a", 0.0709, 0.8456, 0.8938], ["O", "2a", 0.1729, 0.6059, 0.076], ["O", "2a", 0.309, 0.1279, 0.9006], ["O", "2a", 0.4638, 0.0655, 0.611], ["N", "2a", 0.2284, 0.0551, 0.1885], ["N", "2a", 0.242, 0.9904, 0.4112], ["N", "2a", 0.3565, 0.0472, 0.3056]], "relaxed_in": "r²SCAN+rVV10", "starting_structure": "a measured one from the Crystallography Open Database"}, "values": {"filled_shells": {"C 2p": {"electrons_per_atom": 2.6, "centre_eV": -5.36, "lower_mark_eV": -9.2, "upper_mark_eV": -1.1}, "H 1s": {"electrons_per_atom": 0.6, "centre_eV": -5.33, "lower_mark_eV": -9.6, "upper_mark_eV": -1.4}, "O 2p": {"electrons_per_atom": 4.6, "centre_eV": -3.58, "lower_mark_eV": -8.1, "upper_mark_eV": -0.5}, "N 2p": {"electrons_per_atom": 3.1, "centre_eV": -4.11, "lower_mark_eV": -9.7, "upper_mark_eV": -0.9}}, "shares_within_0.3_eV_of_the_valence_band_top_percent": {"O 2p": 65, "C 2p": 23, "H 1s": 5, "N 2p": 3, "the rest": 3}, "shares_within_0.3_eV_of_the_conduction_band_bottom_percent": {"N 2p": 70, "C 2p": 18, "H 1s": 5, "O 2p": 1, "the rest": 6}, "shares_of_the_highest_filled_state_percent": {"O 2p": 59, "C 2p": 28, "H 1s": 6, "N 2p": 4, "the rest": 3}, "shares_of_the_lowest_empty_state_percent": {"N 2p": 69, "C 2p": 19, "H 1s": 5, "O 2p": 1, "the rest": 6}}, "ground_state": {"method": "r²SCAN+rVV10", "program": "our DFT code", "energy_above_hull_meV_per_atom": 297, "magnetic_order": "none"}, "notes_on_the_results": {"notes": ["The remaining notes are on the crystal's structure and ground state.", "Its volume ends 5% smaller than in the measured structure from which it began. The calculation leaves out thermal and zero-point expansion."]}, "run_times": {"this_property": ["Our DFT code, r²SCAN+rVV10 single point with density of states (60 atoms, 36 k-points, 378-point k-mesh for the density of states): 2.3 min on 16 vCPUs (AMD EPYC)."]}}